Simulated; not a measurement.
{"formula": "Zn3Ga7", "space_group": "C2/m", "property": "orbital make-up of the electronic states", "method": {"name": "r²SCAN, with Löwdin's projections of the states", "program": "our DFT code", "known_error": "In our tests on 61 crystals, our DFT code and VASP agreed within 0.05 eV on a centre and 1 point on a share nine times in ten, but another choice of orbitals often changes a share by 10 to 60% of itself, and typically moves a centre by 0.1 eV, or by 0.3 for an early metal's d and 0.7 for a metal's p."}, "notes": ["Our DFT code projects the states on free atoms' orbitals, made orthogonal by Löwdin's method, and our own script averages over energy, so counts and shares are approximate.", "A shell's centre is the mean energy of the middle 80% of its filled states, over all its element's atoms, and its marks are the means around their 10% and 90% points. Its count includes its share of the bonds, so a formally empty shell has one too.", "In our tests against measurement (in arXiv:1505.05245 and arXiv:2007.11150), r²SCAN put the d states of Zn and Cd 1.6 to 3.2 eV too high.", "Energies are from the Fermi level, and states are counted down to −17 eV. A shell may have gaps between its marks, so its centre is a mean and needn't be a level. Weight in a distant band can pull a mark far out, and the centre too.", "Densities of states are of both spins, and are converged to about 5%, except beside narrow peaks and in dips. Those at the Fermi level are averaged over about 0.1 eV, so beside a steep edge they take in its tail.", "The rest of the states lies in shells that aren't named, such as most elements' outer s, or in no orbital, as between the atoms. Most metals' empty p shells aren't projected on, so their neighbours' counts and shares take in part of that weight."], "structure": {"cell": {"a": 14.97, "b": 4.026, "c": 5.647, "beta": 101.49}, "sites": [["Zn", "2a", 0, 0, 0], ["Zn", "4i", 0.2037, 0, 0.5992], ["Ga", "2c", 0, 0, 0.5], ["Ga", "4i", 0.201, 0, 0.1031], ["Ga", "4i", 0.3972, 0, 0.696], ["Ga", "4i", 0.4013, 0, 0.1996]], "relaxed_in": "r²SCAN", "starting_structure": "a calculated one from the Alexandria database"}, "values": {"filled_shells": {"Zn 3d": {"electrons_per_atom": 10.0, "centre_eV": -7.8, "lower_mark_eV": -8.1, "upper_mark_eV": -7.4}, "Ga 4s": {"electrons_per_atom": 1.3, "centre_eV": -5.63, "lower_mark_eV": -10.3, "upper_mark_eV": -1.0}, "Ga 4p": {"electrons_per_atom": 2.2, "centre_eV": -4.48, "lower_mark_eV": -9.3, "upper_mark_eV": -0.8}}, "states_at_the_fermi_level_per_eV_per_atom": 0.33, "mean_states_per_eV_per_atom_in_ranges_from_the_fermi_level": {"−1.5 to 0 eV": 0.33, "−0.3 to 0 eV": 0.33, "0 to 0.3 eV": 0.32, "0 to 1.5 eV": 0.35}, "shares_at_the_fermi_level_percent": {"Ga 4p": 54, "Ga 4s": 26, "Zn 3d": 1, "the rest": 19}, "states_at_the_fermi_level_per_eV_per_atom_of_its_element": {"Zn 3d": 0.011, "Ga 4s": 0.12, "Ga 4p": 0.25}}, "ground_state": {"method": "r²SCAN", "program": "our DFT code", "energy_above_hull_meV_per_atom": 124, "magnetic_order": "none"}, "notes_on_the_results": {"notes": ["Within 1.5 eV of the Fermi level the density of states, per eV and atom and averaged over about 0.1 eV, is highest (0.38) at +1.25 eV. Within 1.5 eV of the Fermi level it is lowest (0.30) at −1.35 eV."]}, "run_times": {"this_property": ["Our DFT code, r²SCAN single point with density of states (10 atoms, 567 k-points, 3,468-point k-mesh for the density of states): 56 s on 16 vCPUs (AMD EPYC)."]}}